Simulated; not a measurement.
{"formula": "Lu2SiO5", "space_group": "P2_1/c", "property": "Seebeck coefficient against doping and temperature", "of": {"carriers": "holes"}, "method": {"name": "Boltzmann equation at a constant relaxation time, on HSE06's bands with spin–orbit coupling, as our own script fitted them to its levels and r²SCAN's", "program": "The DFT code and BoltzTraP2 26.3.1", "known_error": "In our only tests with gaps over 1 eV in r²SCAN, on three oxides and TiCoSb, whose gaps reach 2.2 eV, it fell short of all 14 measured coefficients, typically by a third."}, "notes": ["BoltzTraP2 interpolated the bands from 192 k-points that symmetry leaves distinct, and misses further points near the edges by about 1 meV.", "Each mass is that of one parabolic band with as many holes and the same conductivity or Seebeck coefficient.", "While one sign of carrier conducts, the coefficient depends on how the relaxation time changes with energy, and not on its length. The second set of values has scattering in proportion to the density of states, which in doped crystals missed measurements by more, nearly always falling short, and sometimes had the wrong sign.", "The highest power factor is sought among the dopings of 10¹⁷ to 10²¹ per cm³ that give the coefficient the carriers' own sign, and leave the Fermi level within 0.5 eV of the gap.", "Doping only moves the Fermi level in the static crystal's bands, which is crude at 10²¹ per cm³. Phonon drag and polarons are left out, and whether the crystal can be so doped or so heated isn't calculated.", "The remaining notes are on the crystal's structure and ground state.", "A real form can lie above another if it is made at high pressure or temperature. DFT can also misrank two forms, as r²SCAN puts rutile above anatase, and hcp Co above bcc.", "The gap in r²SCAN is typically 20 to 30% too narrow, by our tests."], "caution": "Some of these results are doubtful; see the notes after them.", "structure": {"cell": {"a": 9.044, "b": 6.636, "c": 6.609, "beta": 101.55}, "sites": [["Lu", "4e", 0.0328, 0.1187, 0.2296], ["Lu", "4e", 0.3557, 0.141, 0.0082], ["Si", "4e", 0.2978, 0.5966, 0.0002], ["O", "4e", 0.1081, 0.1216, 0.925], ["O", "4e", 0.1152, 0.6455, 0.9769], ["O", "4e", 0.2884, 0.0599, 0.3023], ["O", "4e", 0.3565, 0.0632, 0.6842], ["O", "4e", 0.3993, 0.704, 0.5031]], "relaxed_in": "r²SCAN", "starting_structure": "a measured one from the Crystallography Open Database"}, "values": {"net_doping_per_cm3": [1e+18, 1e+19, 1e+20, 1e+21], "seebeck_coefficient_microvolt_per_K": {"300 K": [690, 492, 294, 100], "600 K": [744, 545, 346, 147], "900 K": [771, 572, 374, 173]}, "seebeck_coefficient_with_scattering_by_density_of_states_microvolt_per_K": {"300 K": [679, 481, 283, 87], "600 K": [725, 527, 328, 125], "900 K": [749, 550, 352, 149]}, "seebeck_coefficient_by_axis_microvolt_per_K": {"best conducting": {"300 K": [691, 492, 294, 101], "600 K": [744, 545, 346, 147], "900 K": [769, 570, 372, 170]}, "second": {"300 K": [690, 492, 293, 99], "600 K": [742, 544, 345, 146], "900 K": [769, 570, 372, 171]}, "third": {"300 K": [674, 476, 280, 114], "600 K": [865, 668, 473, 306], "900 K": [941, 743, 545, 348]}}, "conductivity_over_relaxation_time_1e18_per_ohm_m_s": {"300 K": [0.011, 0.11, 1.1, 10], "600 K": [0.0096, 0.096, 0.96, 8.9], "900 K": [0.0077, 0.077, 0.77, 7.0]}, "conductivity_over_relaxation_time_by_axis_1e18_per_ohm_m_s": {"best conducting": {"300 K": [0.016, 0.16, 1.6, 16], "600 K": [0.015, 0.14, 1.4, 13], "900 K": [0.012, 0.12, 1.1, 10]}, "second": {"300 K": [0.016, 0.16, 1.6, 15], "600 K": [0.014, 0.14, 1.4, 13], "900 K": [0.011, 0.11, 1.1, 10]}, "third": {"300 K": [0.00012, 0.0012, 0.012, 0.098], "600 K": [0.00015, 0.0015, 0.015, 0.17], "900 K": [0.00025, 0.0025, 0.025, 0.29]}}, "fermi_level_below_the_valence_band_top_eV": {"300 K": [-0.15, -0.09, -0.03, 0.06], "600 K": [-0.35, -0.23, -0.11, 0.04], "900 K": [-0.57, -0.39, -0.21, -0.01]}, "conductivity_mass_in_electron_masses": {"300 K": [2.6, 2.6, 2.6, 2.7], "600 K": [2.9, 2.9, 2.9, 3.2], "900 K": [3.6, 3.6, 3.7, 4.1]}, "seebeck_mass_in_electron_masses": {"300 K": [4.6, 4.6, 4.5, 3.6], "600 K": [3.5, 3.5, 3.4, 3.0], "900 K": [2.9, 2.8, 2.8, 2.5]}, "highest_power_factor_over_relaxation_time_1e10_W_per_m_K2_s": {"300 K": 13, "600 K": 20, "900 K": 21}, "doping_at_that_power_factor_per_cm3": {"300 K": 4e+20, "600 K": 7e+20, "900 K": 8e+20}, "seebeck_coefficient_at_that_power_factor_microvolt_per_K": {"300 K": 172, "600 K": 184, "900 K": 193}, "gap_of_these_bands_eV": 6.34}, "ground_state": {"method": "r²SCAN", "program": "dft", "energy_above_hull_meV_per_atom": 19, "magnetic_order": "none"}, "notes_on_the_results": {"notes": ["The bands are r²SCAN's, corrected by a fit to HSE06's own levels at 48 k-points. Near the edges the fit misses a point that is left out of it by about 9 meV, on average.", "The bands have a gap of 6.34 eV, against a gap of 5.18 eV in r²SCAN with spin–orbit coupling.", "Within 0.3 eV of their top, the valence bands have maxima at the zone-boundary point k = (0, 0.5, 0) (one valley, shared by 2 bands) and at the zone-boundary point k = (0, 0, 0.5) (one valley, 0.27 eV lower). Here k is in the reciprocal axes of the conventional cell. Near the valence band's top the fit misses one of HSE06's own levels by 30 meV, so a valley there may be only the fit's, and the holes' masses and coefficients may be well off. Valleys with a barrier of under 15 meV between them count as one.", "The values without an axis are for grains of all orientations side by side. In so low a symmetry the axes are the conductivity's principal ones, which are found anew at each doping and temperature. It can conduct under 5% as well along the third as it does at best, so the coefficient there is of little use.", "The remaining notes are on the crystal's structure and ground state.", "The crystal lies 19 meV per atom above another structure of this formula, a measured one (COD 2300211) in space group C2/c."]}, "run_times": {"this_property": ["r²SCAN+SOC single point with band energies, 8 runs (32 atoms, 24 k-points): from 25 s (bands at 6 k-points) to 81 s (bands at 46 k-points) on 16 vCPUs (AMD EPYC), summing to 8.0 min.", "Gaussian-process model of a hybrid's correction to the bands, 4 runs: 1 to 2 s each on 4 vCPUs (AMD EPYC), summing to 6 s.", "HSE06+SOC single point with band energies, 7 runs (32 atoms, 12 k-points, bands at 6 k-points, light settings): 2.4 to 2.8 min each on 32 vCPUs (AMD EPYC), summing to 18 min.", "BoltzTraP2, band interpolation and Boltzmann transport (32 atoms, 30 bands, 192 irreducible k-points): 6 s on 4 vCPUs (AMD EPYC).", "BoltzTraP2, band interpolation and search for valleys (32 atoms, 30 bands, 192 irreducible k-points): 3 s on 4 vCPUs (AMD EPYC).", "Together these used 12 vCPU-hours."]}}